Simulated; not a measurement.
{"formula": "Ni4B3", "space_group": "Pnma", "property": "the formation energy and the cohesive energy", "method": {"name": "the RPA on formation and cohesion, starting from the crystal as relaxed in r²SCAN", "program": "VASP 6.6.1", "as_run": ["VASP calculated the energy by the RPA, with exact exchange, on r²SCAN's orbitals, for the structure that r²SCAN relaxed, and moved no atom."], "by_quantity": ["formation energy, cohesive energy: RPA"], "in_general": "Exact exchange plus correlation in the random-phase approximation (RPA), on r²SCAN's orbitals, for the relaxed crystal, its elements and most free atoms, without vibrations. It takes metals and magnets. In our tests it missed 41 measured formation enthalpies by 0.05 eV per atom on average, and r²SCAN by 0.07. Twelve light insulators' cohesive energies were 0.1 to 0.4 eV per atom below the measurements in Goldzak et al. (2022). VASP gives the exchange and correlation energies. In a second check, our DFT code repeats them for the crystal and most elements, but no free atom. Our own scripts combine and extrapolate runs with several cutoffs, k-meshes, boxes and frozen cores.", "caveats": ["The error is judged from the changes with the k-mesh and from tests against a second program. The cohesive energy's error also has an allowance for the free atoms, which is largest, and partly a guess, for an open d shell. Both errors leave out the RPA's own error.", "The RPA's orbitals, r²SCAN's and not PBEsol's, were chosen here partly because they matched measured energies and volumes slightly better, in tests that may have included this crystal."]}, "notes": ["VASP calculated the energy by the RPA, with exact exchange, on r²SCAN's orbitals, for the structure that r²SCAN relaxed, and moved no atom.", "The error is judged from the changes with the k-mesh and from tests against a second program. The cohesive energy's error also has an allowance for the free atoms, which is largest, and partly a guess, for an open d shell. Both errors leave out the RPA's own error. Between two forms of one formula the elements cancel, which usually leaves an error of 0.01 to 0.025 eV per atom. The calculations went as far as 30 k-points for Ni₄B₃, with reduced cutoffs on the finest mesh."], "structure": {"cell": {"a": 11.835, "b": 2.981, "c": 6.512}, "sites": [["Ni", "4c", 0.0503, 0.25, 0.251], ["Ni", "4c", 0.1231, 0.25, 0.6694], ["Ni", "4c", 0.2995, 0.25, 0.8817], ["Ni", "4c", 0.3515, 0.25, 0.4927], ["B", "4c", 0.0253, 0.25, 0.9371], ["B", "4c", 0.2426, 0.25, 0.185], ["B", "4c", 0.4604, 0.25, 0.9782]], "relaxed_in": "r²SCAN", "starting_structure": "a measured one from the Crystallography Open Database"}, "values": {"formation_energy_by_the_RPA_in_eV_per_atom": -0.19, "cohesive_energy_by_the_RPA_in_eV_per_atom": 5.02}, "notes_on_the_results": {"notes": ["Formation energy by the RPA: −0.19 ± 0.04 eV per atom, from ferromagnetic fcc Ni (space group Fm-3m) and α-rhombohedral B (space group R-3m), whose energies were found beforehand. r²SCAN makes the moments of metallic Ni too large, so the magnetic part of its energy is the RPA's on PBEsol's orbitals, which in VASP changes the metal's energy by only 0.001 eV for each Ni atom. Solid Ni and B are as r²SCAN+rVV10 relaxed them.", "r²SCAN itself gives a formation energy of −0.283 eV per atom.", "Cohesive energy by the RPA: 5.02 ± 0.35 eV per atom, from free atoms, without zero-point motion. For comparison, it gives 4.3 ± 0.6 for ferromagnetic fcc Ni and 5.59 for α-rhombohedral B, in eV per atom.", "r²SCAN itself gives a cohesive energy of 5.59 eV per atom. On the same structure as the RPA, exact exchange alone gives −0.6 eV per atom, so that without correlation the crystal wouldn't be bound."], "on_the_method": {"uncertainty_of_the_calculation": {"formation energy": "0.04 eV per atom", "cohesive energy": "0.35 eV per atom"}}}, "run_times": {"this_calculation": ["Choice of k-meshes: 1 s on 4 vCPUs (Intel Xeon).", "VASP, r²SCAN ground state (28 atoms, 1,728 k-points): 1.7 h on 16 vCPUs (AMD EPYC).", "VASP, RPA@r²SCAN total energy with its ground state (28 atoms, 6 k-points, 460 eV cutoff, all bands, 307 eV response cutoff): 4.2 h on 32 vCPUs (AMD EPYC).", "VASP, RPA@r²SCAN total energy at reduced cutoffs with its ground state, 3 runs (28 atoms, 380 eV cutoff, bands to 220 eV, 150 eV response cutoff): from 13 min (6 k-points) to 4.5 h (30 k-points) on 32 vCPUs (AMD EPYC), summing to 5.0 h.", "Together these used 323 vCPU-hours."]}}